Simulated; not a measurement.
{"formula": "Rb2Au3Sn2", "space_group": "P2_1/c", "property": "Mössbauer parameters", "of": {"nucleus": "197Au"}, "method": {"name": "r²SCAN", "program": "dft", "known_error": "Those of linear gold(I) were 11 to 38% too small, and those of square-planar gold(III) up to 1.9 mm/s off, most of all where the measured one is near zero."}, "notes": ["Spin–orbit coupling is left out, which can move the gradients at and beside Au and Sn. In our tests it moved some heavy elements' by next to nothing, and Bi's in Bi₂Se₃ by over half.", "The line was fitted to shifts from −1.47 to +2.45 mm/s, so one outside that range may be further off."], "values": {"sites": {"Au1": {"isomer_shift_mm_per_s": null, "quadrupole_splitting_mm_per_s": -5.28, "Vzz_1e21_V_per_m2": -49.7, "asymmetry": 0.08, "Vzz_axis": "towards a neighbouring Sn"}, "Au2": {"isomer_shift_mm_per_s": null, "quadrupole_splitting_mm_per_s": -4.29, "Vzz_1e21_V_per_m2": -38.7, "asymmetry": 0.53, "Vzz_axis": "towards a neighbouring Sn"}}}, "structure": {"cell": {"a": 7.424, "b": 7.634, "c": 9.097, "beta": 112.06}, "sites": [["Rb", "4e", 0.1943, 0.1034, 0.4], ["Au", "2a", 0, 0, 0], ["Au", "4e", 0.44, 0.667, 0.2819], ["Sn", "4e", 0.3511, 0.613, 0.5413]], "relaxed_in": "r²SCAN", "starting_structure": "a calculated one from the Alexandria database"}, "ground_state": {"method": "r²SCAN", "program": "dft", "energy_above_hull_meV_per_atom": 33, "magnetic_order": "none"}, "notes_on_the_results": {"notes": ["The parameters are for atoms at rest. Velocities are for the γ ray of 77.3 keV. The splitting has the sign of eQVzz, for the ground level's tabulated quadrupole moment Q of +547 mb (Stone, IAEA, INDC(NDS)-0833, 2021). A site's number counts its element's sites in the structure's order.", "At Au1 the isomer shift comes out as +5.70 mm/s.", "At Au2 the isomer shift comes out as +4.45 mm/s.", "By Löwdin's projections in the DFT code, Au1's d orbitals hold 9.79 electrons, and dxy + dx²−y² − (dxz + dyz)/2 − dz² is +0.14, with z along the axis of Vzz; Au2's d orbitals hold 9.75 electrons, and dxy + dx²−y² − (dxz + dyz)/2 − dz² is +0.13, with z along the axis of Vzz. These counts move charge from anions to cations, so they compare only between sites with like neighbours, and to about 0.03 electron. A positive imbalance makes Vzz more positive, but uneven p orbitals, which aren't counted, often outweigh it.", "The isomer shift is against a source in Pt, from the density at the nucleus by a straight line that is fitted to the measured shifts of 12 sites. It misses those by nearly a fifth of their range, so the shift isn't given as a value."]}, "run_times": {"this_property": ["r²SCAN single point with electric field gradients (14 atoms, 392 k-points): 29 s on 16 vCPUs (Intel Xeon).", "r²SCAN single point with electric field gradients on a coarser k-mesh as a check (14 atoms, 192 k-points): 94 s on 4 vCPUs (Intel Xeon).", "r²SCAN single point (14 atoms, 192 k-points): 44 s on 16 vCPUs (Intel Xeon).", "Together these used 26 vCPU-minutes."]}}